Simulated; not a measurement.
{"formula": "Sc3Rh2", "space_group": "P4/mmm", "property": "Bader charges", "method": {"name": "r²SCAN, with Bader's analysis of the density", "program": "our DFT code", "known_error": "In our tests on over 100 crystals, our DFT code's and VASP's mean charges of an element differed by 0.01 e in the median, and by about 0.3 e at most, in perchlorates, where our DFT code's match a calculation with all the electrons."}, "notes": ["Sites are numbered by element in the order of the structure's list, and are given only where an element's atoms differ by 0.05 e or more.", "A Bader charge is not an oxidation state: in a salt it's usually smaller, and in an alloy it also counts how the atoms share the space.", "Our own script averages the atoms' charges, and gives any maximum of the density on a bond between two like atoms of a non-metal or metalloid to those atoms.", "Electrons between the atoms, as in an electride, count as an atom's unless the density has a maximum there.", "The remaining notes are on the crystal's structure and ground state.", "r²SCAN can give a metal moments that are too large, or that the real one lacks, and can choose the wrong order."], "caution": "The crystal's structure or ground state is in some doubt; see the notes after the results.", "structure": {"cell": {"a": 3.222, "c": 17.566}, "sites": [["Sc", "1a", 0, 0, 0], ["Sc", "1d", 0.5, 0.5, 0.5], ["Sc", "2g", 0, 0, 0.1829], ["Sc", "2g", 0, 0, 0.3644], ["Rh", "2h", 0.5, 0.5, 0.0915], ["Rh", "2h", 0.5, 0.5, 0.2755]], "relaxed_in": "r²SCAN", "starting_structure": "a calculated one from the Alexandria database"}, "values": {"mean_charges_e": {"Sc": 1.16, "Rh": -1.74}, "charges_of_unlike_sites_e": {"Sc1": 1.58, "Sc2": -0.15, "Sc3": 1.58, "Sc4": 1.2, "Rh1": -1.59, "Rh2": -1.89}, "mean_basin_volumes_Å3": {"Sc": 14.0, "Rh": 24.5}}, "ground_state": {"method": "r²SCAN", "program": "our DFT code", "energy_above_hull_meV_per_atom": 32, "magnetic_order": "ferromagnetic", "kind_of_order_is_decided_in_this_method": false}, "notes_on_the_results": {"notes": ["The remaining notes are on the crystal's structure and ground state.", "The magnetic order is undecided, since the lowest states are too close to rank with confidence."]}, "run_times": {"this_property": ["Our DFT code, r²SCAN single point with Bader charges (10 atoms, 484 k-points, spin-polarised): 25 s on 16 vCPUs (AMD EPYC)."]}}